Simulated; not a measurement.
{"formula": "V2C", "space_group": "Pbcn", "property": "sound and Debye temperature", "units": {"Debye temperature": "K", "longitudinal speed of sound": "km/s", "transverse speed of sound": "km/s"}, "notes": ["The starting structure is a measured one from the Crystallography Open Database, with 12 atoms in the primitive cell.", "A method without structure_from relaxed the crystal itself. Its time sums all of its runs on this crystal, with any search of magnetic orders. A method with structure_from starts from that ground state, whose runs its time leaves out, and so does one with relaxed_again_from, which then relaxes the crystal by its own method. Runs on elements and free atoms, which many crystals share, are mostly left out too. Machines differ, so like runs' times can differ severalfold. K-points are counted before symmetry."], "notes_on_several_methods": [{"methods": ["B3LYP, from the polycrystal's moduli", "PBE0, from the polycrystal's moduli", "r²SCAN0, from the polycrystal's moduli", "r²SCANh, from the polycrystal's moduli"], "note": "With unscreened exchange a metal's shear constants may be further off."}, {"methods": ["B3LYP, from the polycrystal's moduli", "HSE06+D3, from the polycrystal's moduli", "HSE06, from the polycrystal's moduli", "HSEsol, from the polycrystal's moduli", "PBE0, from the polycrystal's moduli", "r²SCAN0, from the polycrystal's moduli", "r²SCANh, from the polycrystal's moduli"], "note": "Those differ slightly, which adds to the error of any difference between the runs, and can by itself fail a check."}], "caution": "Some of these results are doubtful; see the notes after them.", "calculated": {"the local density approximation": [{"method": "LDA, from the elastic constants", "program": "our DFT code", "structure_from": "LDA", "calculation": "Christoffel's equation for sound", "values": {"longitudinal speed of sound": 8.64, "transverse speed of sound": 4.67, "Debye temperature": 711}, "vCPU_hours": 3.2, "longest_run": "Our DFT code, LDA relaxation in a fixed cell for the elastic constants (12 atoms, 2,520 k-points, 4 steps): 3.7 min on 16 vCPUs (Intel Xeon)"}], "GGAs": [{"method": "AM05, from the elastic constants", "program": "VASP 6.6.1", "structure_from": "AM05", "calculation": "Christoffel's equation for sound", "values": {"longitudinal speed of sound": 8.56, "transverse speed of sound": 4.68, "Debye temperature": 707}}, {"method": "BLYP, from the elastic constants", "program": "our DFT code", "structure_from": "BLYP", "calculation": "Christoffel's equation for sound", "values": {"longitudinal speed of sound": 8.06, "transverse speed of sound": 4.33, "Debye temperature": 641}, "vCPU_hours": 2.9, "longest_run": "Our DFT code, BLYP relaxation in a fixed cell for the elastic constants (12 atoms, 2,340 k-points, 5 steps): 3.0 min on 16 vCPUs (Intel Xeon)"}, {"method": "PBE, from the elastic constants", "program": "our DFT code", "structure_from": "PBE", "calculation": "Christoffel's equation for sound", "values": {"longitudinal speed of sound": 8.38, "transverse speed of sound": 4.57, "Debye temperature": 683}, "vCPU_hours": 2.4, "longest_run": "Our DFT code, PBE relaxation in a fixed cell for the elastic constants (12 atoms, 2,520 k-points, 5 steps): 2.5 min on 16 vCPUs (Intel Xeon)"}, {"method": "PBEsol, from the elastic constants", "program": "our DFT code", "structure_from": "PBEsol", "calculation": "Christoffel's equation for sound", "values": {"longitudinal speed of sound": 8.55, "transverse speed of sound": 4.66, "Debye temperature": 704}, "vCPU_hours": 2.1, "longest_run": "Our DFT code, PBEsol relaxation in a fixed cell for the elastic constants (12 atoms, 2,520 k-points, 5 steps): 1.8 min on 16 vCPUs (AMD EPYC)"}, {"method": "revPBE, from the elastic constants", "program": "our DFT code", "structure_from": "revPBE", "calculation": "Christoffel's equation for sound", "values": {"longitudinal speed of sound": 8.29, "transverse speed of sound": 4.54, "Debye temperature": 675}, "vCPU_hours": 3.0, "longest_run": "Our DFT code, revPBE relaxation in a fixed cell for the elastic constants (12 atoms, 2,520 k-points, 5 steps): 3.4 min on 16 vCPUs (Intel Xeon)"}, {"method": "RPBE, from the elastic constants", "program": "our DFT code", "structure_from": "RPBE", "calculation": "Christoffel's equation for sound", "values": {"longitudinal speed of sound": 8.26, "transverse speed of sound": 4.52, "Debye temperature": 672}, "vCPU_hours": 2.6, "longest_run": "Our DFT code, RPBE relaxation in a fixed cell for the elastic constants (12 atoms, 2,520 k-points, 5 steps): 2.5 min on 16 vCPUs (Intel Xeon)"}], "GGAs with dispersion forces": [{"method": "BEEF-vdW, from the elastic constants", "program": "VASP 6.6.1", "structure_from": "BEEF-vdW", "calculation": "Christoffel's equation for sound", "values": {"longitudinal speed of sound": 8.33, "transverse speed of sound": 4.53, "Debye temperature": 677}}, {"method": "optB86b-vdW, from the elastic constants", "program": "VASP 6.6.1", "structure_from": "optB86b-vdW", "calculation": "Christoffel's equation for sound", "values": {"longitudinal speed of sound": 8.42, "transverse speed of sound": 4.56, "Debye temperature": 686}}, {"method": "optB88-vdW, from the elastic constants", "program": "VASP 6.6.1", "structure_from": "optB88-vdW", "calculation": "Christoffel's equation for sound", "values": {"longitudinal speed of sound": 8.32, "transverse speed of sound": 4.48, "Debye temperature": 670}}, {"method": "PBE+D3, from the elastic constants", "program": "our DFT code", "structure_from": "PBE+D3", "calculation": "Christoffel's equation for sound", "values": {"longitudinal speed of sound": 8.55, "transverse speed of sound": 4.67, "Debye temperature": 706}, "vCPU_hours": 2.5, "longest_run": "Our DFT code, PBE+D3 relaxation in a fixed cell for the elastic constants (12 atoms, 2,520 k-points, 5 steps): 3.0 min on 16 vCPUs (Intel Xeon)"}, {"method": "rev-vdW-DF2, from the elastic constants", "program": "VASP 6.6.1", "structure_from": "rev-vdW-DF2", "calculation": "Christoffel's equation for sound", "values": {"longitudinal speed of sound": 8.41, "transverse speed of sound": 4.56, "Debye temperature": 684}}, {"method": "revPBE+D3, from the elastic constants", "program": "our DFT code", "structure_from": "revPBE+D3", "calculation": "Christoffel's equation for sound", "values": {"longitudinal speed of sound": 8.62, "transverse speed of sound": 4.73, "Debye temperature": 719}, "vCPU_hours": 3.3, "longest_run": "Our DFT code, revPBE+D3 relaxation in a fixed cell for the elastic constants (12 atoms, 2,520 k-points, 5 steps): 4.5 min on 16 vCPUs (Intel Xeon)"}, {"method": "rVV10, from the elastic constants", "program": "VASP 6.6.1", "structure_from": "rVV10", "calculation": "Christoffel's equation for sound", "values": {"longitudinal speed of sound": 8.32, "transverse speed of sound": 4.51, "Debye temperature": 672}}, {"method": "vdW-DF-cx, from the elastic constants", "program": "VASP 6.6.1", "structure_from": "vdW-DF-cx", "calculation": "Christoffel's equation for sound", "values": {"longitudinal speed of sound": 8.48, "transverse speed of sound": 4.6, "Debye temperature": 693}}, {"method": "vdW-DF2, from the elastic constants", "program": "VASP 6.6.1", "structure_from": "vdW-DF2", "calculation": "Christoffel's equation for sound", "values": {"longitudinal speed of sound": 7.99, "transverse speed of sound": 4.3, "Debye temperature": 633}}, {"method": "vdW-DF3-opt2, from the elastic constants", "program": "VASP 6.6.1", "structure_from": "vdW-DF3-opt2", "calculation": "Christoffel's equation for sound", "values": {"longitudinal speed of sound": 8.43, "transverse speed of sound": 4.56, "Debye temperature": 686}}], "meta-GGAs": [{"method": "LAK, from the elastic constants", "program": "VASP 6.6.1", "structure_from": "LAK", "calculation": "Christoffel's equation for sound", "values": {"longitudinal speed of sound": 8.56, "transverse speed of sound": 4.63, "Debye temperature": 690}}, {"method": "MS2, from the elastic constants", "program": "VASP 6.6.1", "structure_from": "MS2", "calculation": "Christoffel's equation for sound", "values": {"longitudinal speed of sound": 8.56, "transverse speed of sound": 4.63, "Debye temperature": 696}}, {"method": "OFR2, from the elastic constants", "program": "VASP 6.6.1", "structure_from": "OFR2", "calculation": "Christoffel's equation for sound", "values": {"longitudinal speed of sound": 8.48, "transverse speed of sound": 4.58, "Debye temperature": 688}}, {"method": "revTPSS, from the elastic constants", "program": "VASP 6.6.1", "structure_from": "revTPSS", "calculation": "Christoffel's equation for sound", "values": {"longitudinal speed of sound": 8.54, "transverse speed of sound": 4.65, "Debye temperature": 700}}, {"method": "r²SCAN+D3, from the elastic constants", "program": "our DFT code", "structure_from": "r²SCAN+D3", "calculation": "Christoffel's equation for sound", "values": {"longitudinal speed of sound": 8.62, "transverse speed of sound": 4.67, "Debye temperature": 705}, "vCPU_hours": 4.9, "longest_run": "Our DFT code, r²SCAN+D3 relaxation in a fixed cell for the elastic constants (12 atoms, 2,520 k-points, 5 steps): 4.5 min on 16 vCPUs (Intel Xeon)"}, {"method": "r²SCAN+D4, from the elastic constants", "program": "our DFT code", "structure_from": "r²SCAN+D4", "calculation": "Christoffel's equation for sound", "values": {"longitudinal speed of sound": 8.58, "transverse speed of sound": 4.65, "Debye temperature": 699}, "vCPU_hours": 4.2, "longest_run": "Our DFT code, r²SCAN+D4 relaxation in a fixed cell for the elastic constants (12 atoms, 2,520 k-points, 5 steps): 4.7 min on 16 vCPUs (Intel Xeon)"}, {"method": "r²SCAN+rVV10, from the elastic constants", "program": "our DFT code", "structure_from": "r²SCAN+rVV10", "calculation": "Christoffel's equation for sound", "values": {"longitudinal speed of sound": 8.59, "transverse speed of sound": 4.65, "Debye temperature": 700}, "vCPU_hours": 6.9, "longest_run": "Our DFT code, r²SCAN+rVV10 relaxation in a fixed cell for the elastic constants (12 atoms, 2,520 k-points, 5 steps): 6.8 min on 16 vCPUs (Intel Xeon)"}, {"method": "r²SCAN, from the elastic constants", "program": "our DFT code", "structure_from": "r²SCAN", "calculation": "Christoffel's equation for sound", "values": {"longitudinal speed of sound": 8.54, "transverse speed of sound": 4.62, "Debye temperature": 694}, "vCPU_hours": 3.9, "longest_run": "Our DFT code, r²SCAN relaxation in a fixed cell for the elastic constants (12 atoms, 2,520 k-points, 5 steps): 3.8 min on 16 vCPUs (Intel Xeon)"}, {"method": "r²SCAN, from the elastic constants", "program": "VASP 6.6.1", "structure_from": "r²SCAN", "calculation": "Christoffel's equation for sound", "values": {"longitudinal speed of sound": 8.53, "transverse speed of sound": 4.61, "Debye temperature": 692}}, {"method": "SCAN, from the elastic constants", "program": "VASP 6.6.1", "structure_from": "SCAN", "calculation": "Christoffel's equation for sound", "values": {"longitudinal speed of sound": 8.61, "transverse speed of sound": 4.65, "Debye temperature": 701}}], "hybrid functionals": [{"method": "B3LYP, from the polycrystal's moduli", "program": "our DFT code", "structure_from": "B3LYP", "calculation": "small strains in a hybrid", "notes": ["Our DFT code strained the relaxed crystal in B3LYP. Its stresses are corrected for a coarse k-mesh by runs of r²SCAN."], "caution": "Some of these results are doubtful; see the notes after them.", "values": {"Debye temperature": 711}, "vCPU_hours": 19, "longest_run": "Our DFT code, B3LYP relaxation in a fixed cell for the elastic constants (12 atoms, 108 k-points, 4 steps): 13 min on 16 vCPUs (Intel Xeon)", "notes_on_the_results": {"notes": ["With 192 k-points on the coarse mesh in place of 108, the bulk and shear moduli are 260 and 127 GPa, and single strains' stiffnesses move by up to 6%."]}}, {"method": "HSE06+D3, from the polycrystal's moduli", "program": "our DFT code", "structure_from": "HSE06+D3", "calculation": "small strains in HSE06", "notes": ["Our DFT code strained the relaxed crystal in HSE06+D3. Its stresses are corrected for a coarse k-mesh by runs of r²SCAN+rVV10."], "caution": "Some of these results are doubtful; see the notes after them.", "values": {"Debye temperature": 762}, "vCPU_hours": 17, "longest_run": "Our DFT code, HSE06+D3 relaxation in a fixed cell for the elastic constants (12 atoms, 108 k-points, 6 steps): 6.8 min on 16 vCPUs (AMD EPYC)", "notes_on_the_results": {"notes": ["With 192 k-points on the coarse mesh in place of 108, the bulk and shear moduli are 306 and 152 GPa, and single strains' stiffnesses move by up to 2%."]}}, {"method": "HSE06, from the polycrystal's moduli", "program": "our DFT code", "structure_from": "HSE06", "calculation": "small strains in HSE06", "notes": ["Our DFT code strained the relaxed crystal in HSE06. Its stresses are corrected for a coarse k-mesh by runs of r²SCAN."], "caution": "Some of these results are doubtful; see the notes after them.", "values": {"Debye temperature": 730}, "vCPU_hours": 17, "longest_run": "Our DFT code, HSE06 relaxation in a fixed cell for the elastic constants (12 atoms, 108 k-points, 6 steps): 9.0 min on 16 vCPUs (Intel Xeon)", "notes_on_the_results": {"notes": ["With 192 k-points on the coarse mesh in place of 108, the bulk and shear moduli are 283 and 138 GPa, and single strains' stiffnesses move by up to 2%."]}}, {"method": "HSEsol, from the polycrystal's moduli", "program": "our DFT code", "structure_from": "HSEsol", "calculation": "small strains in a hybrid", "notes": ["Our DFT code strained the relaxed crystal in HSEsol. Its stresses are corrected for a coarse k-mesh by runs of r²SCAN."], "caution": "Some of these results are doubtful; see the notes after them.", "values": {"Debye temperature": 741}, "vCPU_hours": 17, "longest_run": "Our DFT code, HSEsol relaxation in a fixed cell for the elastic constants (12 atoms, 108 k-points, 7 steps): 7.8 min on 16 vCPUs (Intel Xeon)", "notes_on_the_results": {"notes": ["With 192 k-points on the coarse mesh in place of 108, the bulk and shear moduli are 297 and 143 GPa, and single strains' stiffnesses move by up to 2%."]}}, {"method": "PBE0, from the polycrystal's moduli", "program": "our DFT code", "structure_from": "PBE0", "calculation": "small strains in a hybrid", "notes": ["Our DFT code strained the relaxed crystal in PBE0. Its stresses are corrected for a coarse k-mesh by runs of r²SCAN."], "caution": "Some of these results are doubtful; see the notes after them.", "values": {"Debye temperature": 752}, "vCPU_hours": 20, "longest_run": "Our DFT code, PBE0 relaxation in a fixed cell for the elastic constants (12 atoms, 108 k-points, 5 steps): 11 min on 16 vCPUs (Intel Xeon)", "notes_on_the_results": {"notes": ["With 192 k-points on the coarse mesh in place of 108, the bulk and shear moduli are 286 and 141 GPa, and single strains' stiffnesses move by up to 8%."]}}, {"method": "r²SCAN0, from the polycrystal's moduli", "program": "our DFT code", "structure_from": "r²SCAN0", "calculation": "small strains in a hybrid", "notes": ["Our DFT code strained the relaxed crystal in r²SCAN0. Its stresses are corrected for a coarse k-mesh by runs of r²SCAN."], "caution": "Some of these results are doubtful; see the notes after them.", "values": {"Debye temperature": 771}, "vCPU_hours": 22, "longest_run": "Our DFT code, r²SCAN0 relaxation in a fixed cell for the elastic constants (12 atoms, 108 k-points, 7 steps): 11 min on 16 vCPUs (Intel Xeon)", "notes_on_the_results": {"notes": ["With 192 k-points on the coarse mesh in place of 108, the bulk and shear moduli are 292 and 150 GPa, and single strains' stiffnesses move by up to 6%."]}}, {"method": "r²SCANh, from the polycrystal's moduli", "program": "our DFT code", "structure_from": "r²SCANh", "calculation": "small strains in a hybrid", "notes": ["Our DFT code strained the relaxed crystal in r²SCANh. Its stresses are corrected for a coarse k-mesh by runs of r²SCAN."], "caution": "Some of these results are doubtful; see the notes after them.", "values": {"Debye temperature": 720}, "vCPU_hours": 17, "longest_run": "Our DFT code, r²SCANh relaxation in a fixed cell for the elastic constants (12 atoms, 108 k-points, 6 steps): 9.4 min on 16 vCPUs (Intel Xeon)", "notes_on_the_results": {"notes": ["With 192 k-points on the coarse mesh in place of 108, the bulk and shear moduli are 275 and 133 GPa, and single strains' stiffnesses move by up to 3%."]}}]}, "without_a_value": [{"methods": ["Christoffel's equation for sound, on PBE+U in our DFT code"], "why": "Our set-up doesn't run it: It has no ground state to start from. PBE+U's Hubbard U and elements' energies were fitted to oxides, and don't hold in an alloy."}], "notes_on_the_results": {"notes_on_several_methods": [{"methods": ["B3LYP, from the polycrystal's moduli", "HSE06+D3, from the polycrystal's moduli", "HSE06, from the polycrystal's moduli", "HSEsol, from the polycrystal's moduli", "PBE0, from the polycrystal's moduli", "r²SCAN0, from the polycrystal's moduli", "r²SCANh, from the polycrystal's moduli"], "note": "r²SCAN has next to no gap there, so that correction is rough."}]}}